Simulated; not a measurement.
{"conductor": "Ir (fcc)", "boundary": "Σ17 (410)[001] symmetric tilt boundary", "disorientation_deg": 28.1, "series": ["The resistance of grain boundaries in Ir (fcc): symmetric tilt about [001]", "The resistance of the Σ17 (410)[001] symmetric tilt boundary in cubic conductors"], "method": "Landauer transmission at zero bias between two semi-infinite perfect crystals, from plane-wave PAW DFT in our DFT code, in r²SCAN, PBEsol, LAK (the meta-GGA of Lebeda, Aschebrock and Kümmel) and PBEsol+SOC (with spin–orbit coupling), all on one structure. The junction's potential comes from a slab of 102 atoms, with about 15 Å or more of each crystal, k-points that span 38 Å or more, a Gaussian smearing of 0.1 eV and no search for lower electronic states. The program then solved that slab again with Fermi–Dirac occupations at 300 K, on k-points that it chose for an error of 1% in the resistance (133 inequivalent ones in r²SCAN, where the table of runs counts the first run's). Each crystal's potential comes from a bulk run of its own. The plane waves fade out smoothly around 570 eV in r²SCAN, 330 eV in PBEsol, 570 eV in LAK and 330 eV in PBEsol+SOC. The conductance per area, G, is averaged over the electrons' energies at 300 K, with the atoms at rest, and is summed over 351 inequivalent k-points in r²SCAN, which the program refined. With G₁ and G₂ the perfect crystals' ballistic conductances, the specific resistance is 1/G − (1/G₁ + 1/G₂)/2, a formula that takes the arriving electrons' directions to be randomised. 1 fΩ m² is 10⁻¹⁵ Ω m².", "structure_found_by": "The clean boundary is flat, ordered and at 0 K. 2,338 trials on interatomic potentials, ranked by the learned potential PET-MAD, proposed its forms. r²SCAN relaxed the best in a periodic bicrystal, whose boundaries are about 13 Å apart, and this is the lowest that ended soundly, or the simplest that ties with it. It was then set between two perfect crystals at r²SCAN's lattice, which were held at the offset of that bicrystal's grains, and r²SCAN relaxed the 18 Å between them again, in a slab with about 7 Å or more of each.", "tests": "On 15 ordered grain boundaries in 11 conductors, 25 Å of each crystal in the slab changed the resistance by at most 0.5%. Relaxing a region about 10 Å thicker around each of those boundaries changed its resistance by at most 2%. As a second code, SIESTA with TBtrans repeated 200 of our smaller ordered boundaries in PBEsol, on the same structures and by the same formula. Of those, 95 had a guest, and 183 were drawn at random. It gave no result on 2 more. Our DFT code's whole resistance differed from SIESTA's by a median 1.3%, and by at most 20%.", "lab_check": "This method missed its lab check. As a share of what measured polycrystals show for each boundary crossed, which is itself uncertain by up to twofold, the median resistance of clean coincidence boundaries was about 90% in Al, 20% in Cu and 20% in Ni. Against less certain measurements it was about 50% in Au and 80% in Mo. Aluminium's coherent twin resisted 9 times as much as in its one measurement, in each of two programs. Earlier studies by this method missed too, as real boundaries in bulk metals resisted more than the calculated ones.", "doubts": ["Some of these results are doubtful; see the notes after them."], "results": {"r²SCAN": {"specific_resistance_fOhm_m2": 0.623, "conductance_per_fOhm_m2": 0.8977, "perfect_crystal's_ballistic_conductance_per_fOhm_m2": 2.04, "percent_of_channels_reflected": 55.9, "program's_estimate_of_the_k_sum's_error_in_the_conductance_percent": 0.8}, "PBEsol": {"specific_resistance_fOhm_m2": 0.611, "conductance_per_fOhm_m2": 0.9105, "perfect_crystal's_ballistic_conductance_per_fOhm_m2": 2.05, "percent_of_channels_reflected": 55.6, "program's_estimate_of_the_k_sum's_error_in_the_conductance_percent": 0.8}, "LAK": {"specific_resistance_fOhm_m2": 0.655, "conductance_per_fOhm_m2": 0.8673, "perfect_crystal's_ballistic_conductance_per_fOhm_m2": 2.01, "percent_of_channels_reflected": 56.8, "program's_estimate_of_the_k_sum's_error_in_the_conductance_percent": 0.8}, "PBEsol+SOC": {"specific_resistance_fOhm_m2": 0.659, "conductance_per_fOhm_m2": 0.8513, "perfect_crystal's_ballistic_conductance_per_fOhm_m2": 1.94, "percent_of_channels_reflected": 56.1, "program's_estimate_of_the_k_sum's_error_in_the_conductance_percent": 0.8}}, "range_across_methods_as_percent_of_their_mean": 7.6, "resistivity_that_one_such_boundary_across_a_line_every_10_nm_would_add_uOhm_cm": {"r²SCAN": 6.23, "PBEsol": 6.11, "LAK": 6.55, "PBEsol+SOC": 6.59}, "copper_calculated_likewise": {"boundary": "Σ17 (410)[001] symmetric tilt boundary", "specific_resistance_fOhm_m2": {"r²SCAN": 0.127, "PBEsol": 0.126, "LAK": 0.132}, "this_boundary's_over_that": {"r²SCAN": 4.9, "PBEsol": 4.8, "LAK": 5.0}}, "the_boundary": {"about": "In r²SCAN, for the clean boundary in the periodic bicrystal. A bond joins atoms within 3.28 Å. An atom is disturbed if its neighbours lie, as a root mean square, over a tenth of the shortest bond from their places in either grain.", "lattice_constants_A": [3.845, 3.845, 3.845], "energy_J_m2": 1.995, "excess_volume_A3_per_A2": 0.4, "repeat's_area_A2": 30.5, "the_boundary's_plane_is": "a mirror", "disturbed_atoms_per_nm2": 26.2, "net_bonds_missing_per_nm2": 19.7, "shortest_distances_A": {"bicrystal": {"Ir–Ir": 2.3}, "bulk": {"Ir–Ir": 2.72}}}, "its_electrons": {"method": "r²SCAN", "percent_reflected_at_0.15_eV_below_the_Fermi_level_at_it_and_0.15_eV_above": [57, 56, 55], "least_and_most_Bader_charge_e": {"between_the_crystals": {"Ir": [-0.04, 0.03]}, "in_the_lower_crystal": {"Ir": 0.0}}}, "structure": {"repeat_in_the_plane_A": [[3.845, 0.0, 0.0], [-1.9225, 7.9266, 0.0]], "lower_crystal": {"fills_the_heights_below_A": 3.464, "vectors_A": [[-3.845, 0.0, 0.0], [-1.9225, -7.9266, 0.0], [-1.9225, -1.8651, 0.4663]], "atoms_A": [["Ir", 1.922, 4.896, 6.029]]}, "atoms_between_A": [["Ir", 1.922, 6.291, 3.707], ["Ir", 0.0, 4.43, 4.167], ["Ir", 1.922, 2.564, 4.621], ["Ir", 0.0, 0.697, 5.106], ["Ir", 0.0, 6.761, 5.557], ["Ir", 1.922, 4.882, 6.033], ["Ir", 0.0, 3.033, 6.514], ["Ir", 1.922, 1.173, 6.94], ["Ir", 1.922, 7.221, 7.426], ["Ir", 0.0, 5.368, 7.88], ["Ir", 1.922, 3.494, 8.39], ["Ir", 0.0, 1.63, 8.83], ["Ir", 0.0, 7.753, 9.287], ["Ir", 1.922, 5.833, 9.718], ["Ir", 0.0, 3.929, 10.256], ["Ir", 1.922, 2.102, 10.732], ["Ir", 0.0, 0.191, 11.174], ["Ir", 0.0, 6.244, 11.373], ["Ir", 0.0, 2.5, 12.524], ["Ir", 1.922, 4.358, 12.524], ["Ir", 0.0, 6.244, 13.675], ["Ir", 0.0, 0.191, 13.874], ["Ir", 1.922, 2.102, 14.316], ["Ir", 0.0, 3.929, 14.792], ["Ir", 1.922, 5.833, 15.33], ["Ir", 0.0, 7.753, 15.761], ["Ir", 0.0, 1.63, 16.218], ["Ir", 1.922, 3.494, 16.658], ["Ir", 0.0, 5.368, 17.168], ["Ir", 1.922, 7.221, 17.622], ["Ir", 1.922, 1.173, 18.108], ["Ir", 0.0, 3.033, 18.534], ["Ir", 1.922, 4.882, 19.015], ["Ir", 0.0, 6.761, 19.49], ["Ir", 0.0, 0.697, 19.942], ["Ir", 1.922, 2.564, 20.427], ["Ir", 0.0, 4.43, 20.88], ["Ir", 1.922, 6.291, 21.341]], "upper_crystal": {"fills_the_heights_above_A": 21.584, "vectors_A": [[3.845, 0.0, 0.0], [1.9225, 7.9266, 0.0], [1.9225, 1.8651, 0.4663]], "atoms_A": [["Ir", 0.0, 3.031, 18.553]]}}, "notes_on_the_results": {"doubts": ["In the transmission's longer slab r²SCAN leaves a force of 0.15 eV/Å on a relaxed atom."]}, "run_times": ["r²SCAN relaxation between two leads, in our DFT code (68 atoms): 15 s on one H200.", "r²SCAN transmission in our DFT code (102 atoms): 266 s on one H200.", "PBEsol transmission in our DFT code (102 atoms): 162 s on one H200.", "LAK transmission in our DFT code (102 atoms): 252 s on one H200.", "PBEsol+SOC transmission in our DFT code (102 atoms): 978 s on one H200."]}